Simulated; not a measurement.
{"formula": "Sr6La4Zn3Ru2O20", "space_group": "P1", "property": "magnetic ground state among collinear orders", "method": {"name": "r²SCAN", "program": "dft", "known_error": "On insulators without a U in our tests, it told rightly whether a magnet has a net moment or is an antiferromagnet in 124 of 135, missed measured ordered moments by 0.4 μB on average, and gave an order to 9 of 22 that really have none. Its competing phases and elements may have used any of our builds. Put on one zero, their energies agreed within 0.13 meV per atom in nine of ten, but about one magnetic run in fifty ended in another state."}, "notes": ["The moments are spins alone, and a site's is that within a sphere whose radius is about 0.4 of its atom's shortest bond. That holds only a third to three quarters of a 4d or 5d ion's spin.", "A label such as Ru1 counts that element's sites, in the structure's order."], "caution": "Some of these results are doubtful; see the notes after them.", "values": {"magnetic_order": "antiferromagnetic", "kind_of_order_is_decided_in_this_method": true, "net_moment_μB_per_formula_unit": 0.0, "site_moments_μB": {"Ru1": [1.53, -1.53], "Ru2": [1.52, -1.52], "O2": [0.14, -0.14], "O3": [0.06, -0.06], "O4": [0.15, -0.15], "O6": [0.12, -0.12], "O7": [0.07, -0.07], "O9": [0.08, -0.08], "O10": [0.14, -0.14], "O12": [0.14, -0.14], "O13": [0.09, -0.09], "O15": [0.14, -0.14], "O16": [0.12, -0.12], "O20": [0.14, -0.14]}, "list_of_orders": [{"order": "the ground state's order (spins opposed in all of the Ru1–Ru1 pairs at 5.55 Å, all of the Ru1–Ru2 pairs at 5.56 Å and none at 8.78 Å)", "energy_meV_per_magnetic_atom": -11.0}, {"order": "spins opposed in all of the Ru1–Ru1 pairs at 5.55 Å, all of the Ru1–Ru2 pairs at 5.56 Å and all at 8.78 Å", "energy_meV_per_magnetic_atom": -11.0}, {"order": "spins opposed in all of the Ru1–Ru1 pairs at 5.55 Å, none of the Ru1–Ru2 pairs at 5.56 Å and none at 8.78 Å", "energy_meV_per_magnetic_atom": -8.6}, {"order": "parallel spins", "energy_meV_per_magnetic_atom": 0}]}, "structure": {"cell": {"a": 5.551, "b": 6.896, "c": 14.157, "alpha": 85.42, "beta": 78.75, "gamma": 66.28}, "sites": [["Sr", "1a", 0, 0, 0], ["Sr", "1a", 0.0866, 0.4324, 0.3944], ["Sr", "1a", 0.4896, 0.4297, 0.5932], ["Sr", "1a", 0.6025, 0.0023, 0.7914], ["Sr", "1a", 0.7994, 0.0045, 0.3945], ["Sr", "1a", 0.8858, 0.4328, 0.8], ["La", "1a", 0.222, 0.0034, 0.5959], ["La", "1a", 0.2641, 0.4437, 0.0023], ["La", "1a", 0.4137, 0.9988, 0.1849], ["La", "1a", 0.6932, 0.4404, 0.1866], ["Zn", "1a", 0.0357, 0.7354, 0.1951], ["Zn", "1a", 0.6402, 0.724, 0.9943], ["Zn", "1a", 0.8508, 0.7067, 0.595], ["Ru", "1a", 0.245, 0.7158, 0.795], ["Ru", "1a", 0.4433, 0.7174, 0.3949], ["O", "1a", 0.022, 0.3619, 0.5877], ["O", "1a", 0.0572, 0.7109, 0.6954], ["O", "1a", 0.097, 0.0357, 0.7825], ["O", "1a", 0.1475, 0.7285, 0.4934], ["O", "1a", 0.2044, 0.3588, 0.19], ["O", "1a", 0.2496, 0.7179, 0.2959], ["O", "1a", 0.2894, 0.036, 0.3944], ["O", "1a", 0.3492, 0.7098, 0.0975], ["O", "1a", 0.3917, 0.4, 0.8066], ["O", "1a", 0.4326, 0.726, 0.8935], ["O", "1a", 0.4612, 0.0803, 0.0083], ["O", "1a", 0.5475, 0.6996, 0.6983], ["O", "1a", 0.5983, 0.4017, 0.3933], ["O", "1a", 0.6389, 0.0506, 0.5995], ["O", "1a", 0.6409, 0.7175, 0.4915], ["O", "1a", 0.7365, 0.7145, 0.2959], ["O", "1a", 0.8469, 0.0766, 0.1982], ["O", "1a", 0.8414, 0.7188, 0.0968], ["O", "1a", 0.8379, 0.3792, -0.0015], ["O", "1a", 0.9411, 0.7335, 0.891]], "relaxed_in": "r²SCAN", "starting_structure": "a calculated one from the Materials Project"}, "ground_state": {"method": "r²SCAN", "program": "dft", "energy_above_hull_meV_per_atom": 10}, "notes_on_the_results": {"notes": ["By their coarse meshes of k-points, the list's energies can be several meV off.", "Spins are opposed in all of the Ru1–Ru1 pairs at 5.55 Å and in all of the Ru2–Ru2 pairs at 5.55 Å. The spins form (1 1 −1) layers 1.8 to 2.7 Å apart, two up and two down.", "This is the lowest state found from 17 collinear starts. The list's distances and energies, per Ru, are from rougher runs with fewer k-points, on the structure relaxed from parallel spins. With the full k-points, and relaxed only where that promised a gain, this state lies 11.0 meV per Ru below parallel spins. Relaxing this order promised next to no gain, so its structure is the one to which the parallel start relaxed. The list leaves out further states, from −8.5 up.", "Without a U, the gap in r²SCAN of a compound with moments on an open d shell can be several times too narrow.", "The ground state leaves out spin–orbit coupling, which is strong on Ru, and can change or remove the moments, and with them the order and any gap."]}}